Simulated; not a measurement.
{"formula": "Ti2AlN", "space_group": "P6_3/mmc", "property": "the elastic constants, and the bulk, shear and Young's moduli", "method": {"name": "small strains, starting from the crystal as relaxed in AM05", "program": "VASP 6.6.1", "run_in": "AM05", "as_run": ["VASP strained the relaxed crystal, in AM05."], "in_general": "The cell is strained slightly along each independent direction, its atoms are relaxed, and the elastic constants are read from the stresses, in the ground state's own method and magnetic order. The moduli are Hill's means for a dense polycrystal at 0 K. They say how a perfect crystal gives at first, and nothing of when it yields or breaks. Our DFT code, VASP or ABINIT gives the forces and stresses, and our own scripts fit the constants to them. Outside our DFT code they also relax the atoms, and they correct VASP's stress for its cutoff."}, "notes": ["VASP strained the relaxed crystal, in AM05."], "values": {"bulk_modulus_in_GPa": 167, "shear_modulus_in_GPa": 126, "Young's_modulus_in_GPa": 303}, "structure": {"cell": {"a": 2.959, "c": 13.548}, "sites": [["Ti", "4f", "1/3", "2/3", 0.5849], ["Al", "2c", "1/3", "2/3", 0.25], ["N", "2a", 0, 0, 0]], "relaxed_in": "AM05", "starting_structure": "a calculated one from the Materials Project"}, "notes_on_the_results": {"notes": ["Elastic constants in GPa (atoms relaxed under strains of about 2%, x along a and y in the plane of a and b): C₁₁ = 333, C₁₂ = 73.8, C₁₃ = 95.8, C₃₃ = 304, C₄₄ = 135.", "A polycrystal, by Hill's mean: bulk modulus 167 GPa, shear modulus 126 GPa, Young's modulus 303 GPa, Poisson's ratio 0.20."]}, "run_times": {"this_calculation": ["The learned potential PET-OMat, finite-difference Hessian to precondition DFT's relaxation, 4 runs (8 atoms): 13 to 14 s each on 4 vCPUs (AMD EPYC), summing to 54 s.", "VASP, AM05 relaxation in a fixed cell for the elastic constants, 4 runs (8 atoms, 2,645 k-points, 3 steps): 4.5 to 31 min each on 16 vCPUs, summing to 57 min.", "Together these used 15 vCPU-hours."]}}